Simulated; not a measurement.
{"formula": "Fe2Sb3As", "space_group": "Pm", "property": "relaxed structure and formation energy", "method": {"name": "r²SCAN", "program": "dft", "known_error": "On magnetic metals in our tests, it missed measured formation enthalpies by 0.08 eV per atom and volumes by 2% on average. Its competing phases and elements may have used any of our builds. Put on one zero, their energies agreed within 0.13 meV per atom in nine of ten, but about one magnetic run in fifty ended in another state."}, "notes": ["A learned potential took the relaxation's first steps, and DFT finished it. No distortion of lower symmetry was looked for, except any that an order of spins or orbitals brings, so the crystal may be unstable against one.", "The values with spin–orbit coupling rest on a further run, with no atom moved and the spins started along c. All the others leave it out.", "The hull is built from a list of measured and predicted phases of these elements, in the same method. Most of those were relaxed by a learned potential and then loosely by DFT, which in a few left the potential's cell as it was.", "In our tests the cohesive energies of 22 transition metals missed by 0.4 eV per atom on average, and a compound carries its elements' errors in proportion.", "The states at the Fermi level are averaged over about 0.1 eV.", "A label such as Fe1 counts that element's sites, in the structure's order.", "Our list of phases has no other structure of this formula, so none was compared.", "r²SCAN puts the magnetic metals Cr, Fe and Co too low in energy beside many of their compounds, so one that has been made can seem unstable, most of all where that element is among its competing phases. In our tests, the formation energies of CoSb, Co₂P, Zr₂Co, HfCo₂, FeGe, FeSi and Cr₃Si lay about 0.1 to 0.2 eV per atom above measured ones, but those of Pt's alloys with Cr or Fe (CrPt₃, FePt, FePt₃ and Fe₃Pt) lay about as far below.", "r²SCAN can give a metal moments that are too large, or that the real one lacks, and can choose the wrong order."], "structure": {"cell": {"a": 5.554, "b": 3.364, "c": 6.381, "beta": 91.53}, "sites": [["Fe", "1a", 0, 0, 0], ["Fe", "1b", 0.4663, 0.5, 0.4783], ["Sb", "1a", 0.1716, 0, 0.6259], ["Sb", "1a", 0.7685, 0, 0.346], ["Sb", "1b", 0.662, 0.5, 0.8525], ["As", "1b", 0.2855, 0.5, 0.1342]], "relaxed_in": "r²SCAN", "before_relaxation": {"source": "a calculated one from the Open Quantum Materials Database", "space_group": "Pm", "cell": {"a": 5.707, "b": 3.101, "c": 6.387, "beta": 91.11}, "sites": [["Fe", "1a", 0, 0, 0], ["Fe", "1b", 0.4751, 0.5, 0.4796], ["Sb", "1a", 0.1722, 0, 0.6396], ["Sb", "1a", 0.7913, 0, 0.344], ["Sb", "1b", 0.6635, 0.5, 0.8533], ["As", "1b", 0.2898, 0.5, 0.1385]]}}, "values": {"formation_energy_eV_per_atom": 0.052, "energy_above_hull_meV_per_atom": 90, "cohesive_energy_eV_per_atom": 3.25, "band_gap_eV": 0.0, "states_at_fermi_level_per_eV_per_atom": 0.29, "unenhanced_sommerfeld_coefficient_mJ_per_K2_per_mol_of_atoms": 0.67, "density_g_per_cm3": 7.69, "volume_Å3_per_atom": 19.86, "magnetic_order": "ferrimagnetic", "kind_of_order_is_decided_in_this_method": true, "net_moment_μB_per_formula_unit": 0.91, "formation_energy_with_spin_orbit_eV_per_atom": 0.053, "band_gap_with_spin_orbit_eV": 0.0, "states_at_fermi_level_with_spin_orbit_per_eV_per_atom": 0.29, "dimensions_of_bonding": 3, "is_polar": true, "nearest_neighbours_Å": {"Fe–As": 2.39, "Fe–Sb": 2.54}, "neighbours": {"Fe1": "2 As at 2.45 Å and 4 Sb (1 at 2.58, 1 at 2.59 and 2 at 2.67 Å)", "Fe2": "1 As at 2.39 Å and 5 Sb (2 at 2.54, 2 at 2.55 and 1 at 2.60 Å)", "Sb1": "3 Fe (2 at 2.55 and 1 at 2.59 Å) and 1 Sb at 2.83 Å", "Sb2": "3 Fe (2 at 2.54 and 1 at 2.58 Å) and 1 Sb at 2.83 Å", "Sb3": "3 Fe (1 at 2.60 and 2 at 2.67 Å) and 1 As at 2.79 Å [1 more As at 3.86 Å]", "As": "3 Fe (1 at 2.39 and 2 at 2.45 Å) and 1 Sb at 2.79 Å"}, "shortest_distances_of_other_pairs_Å": {"Fe–Fe": 3.36}, "lowest_mixture_of_other_formulas": [{"formula": "Sb", "share_of_atoms": 0.5}, {"formula": "FeAs", "space_group": "Pnma", "share_of_atoms": 0.308, "formation_energy_eV_per_atom": -0.105, "structure_is_from": "the Materials Project"}, {"formula": "Fe14As", "space_group": "P-1", "share_of_atoms": 0.192, "formation_energy_eV_per_atom": -0.029, "structure_is_from": "our own calculations"}], "energy_above_that_mixture_meV_per_atom": 90}, "notes_on_the_results": {"notes": ["The formation energy is relative to ferromagnetic bcc Fe, rhombohedral Sb and black As (not its usual form).", "Its electrons could fill whole bands, but these overlap the next by at least 1.77 eV."]}, "run_times": {"relaxation_and_ground_state": ["The learned potential PET-OMat, first guess at the structure, which DFT may not use (6 atoms): 11 s on 4 vCPUs (AMD EPYC).", "r²SCAN single point, 17 runs (6 atoms): from 12 s (360 k-points, light settings) to 86 s (420 k-points, spin-polarised, light settings) on 4 vCPUs (AMD EPYC), summing to 9.9 min.", "r²SCAN single point, 24 runs (spin-polarised): from 11 s (12 atoms, 210 k-points, light settings) to 45 s (12 atoms, 384 k-points) on 16 vCPUs (AMD EPYC), summing to 8.5 min.", "r²SCAN relaxation, 8 runs (spin-polarised): from 24 s (12 atoms, 160 k-points, 7 steps) to 59 s (12 atoms, 180 k-points, 7 steps) on 16 vCPUs (AMD EPYC), summing to 5.5 min.", "r²SCAN single point with band energies (6 atoms, 720 k-points, bands at 497 k-points, spin-polarised): 40 s on 16 vCPUs (AMD EPYC).", "r²SCAN single point with density of states (6 atoms, 180 k-points, 1,440-point k-mesh for the density of states, spin-polarised): 20 s on 16 vCPUs (AMD EPYC).", "r²SCAN+SOC single point with density of states (6 atoms, 180 k-points, 1,440-point k-mesh for the density of states): 83 s on 16 vCPUs (AMD EPYC).", "Together these used 5.0 vCPU-hours."]}}